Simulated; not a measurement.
{"property": "migration barrier of a dopant or an impurity", "host": "SnO", "host_structure": "tetragonal", "guest": "Al", "defect": "interstitial Al", "charge": 1, "unpaired_electrons": 0, "choice_of_charge": "A rough first look in r²SCAN tried the charges +3 and +1. This one was taken as the lowest of those over part of the gap. It needn't be the stable one at a given Fermi level.", "definition": "The highest point of the lowest path that was found on which the guest can travel without end in at least one direction, counted from the defect's lowest form (a form is a relaxed local minimum), at a fixed charge and spin. As for diffusion in equilibrium, the path needn't pass through that form, though a guest that starts there has to get out of it first. The guest may take a host atom's site while that atom stays beside it (within 3.3 Å for the lowest form, unless the path has a lower one, and about 4.7 Å on the way, or 0.3 Å more in the larger cell). It leaves out the energy to form the defect, and any trapping at others.", "method": "Plane-wave PAW DFT in our DFT code, on the host's r²SCAN lattice, with the supercell fixed and all atoms free. Forms were relaxed from many starts and joined by climbing-image elastic bands, in r²SCAN at 420 eV, in 64 sites with one mean-value k-point. The search then went on from its low forms and hops in 216 sites with one mean-value k-point. In all it took 377 relaxations and 375 bands in r²SCAN. r²SCAN's barrier is from single points on the deciding structures, at 520 eV with 2×2×2 k-points. HSE06's adds to each of those the change from r²SCAN to HSE06 in the 64-site cell, where both relaxed the forms and the bands. HSE06 had no search of its own. The barrier has no spin polarisation. Single points at 420 eV, with the searches' k-points, then tested the lowest form and the highest saddle against r²SCAN's triplet and, if that lay under 2.5 eV above, against a start with opposite spins. Warnings about magnetism can come from those. A charged cell has a uniform background, and no correction, which would nearly cancel in a barrier. There is no zero-point, thermal, spin–orbit or added dispersion term.", "known_errors": "Against measured barriers of interstitials, r²SCAN missed 13 in covalent semiconductors, mostly silicon, by 0.11 eV on average (at worst 0.75 too low); 5 of H, Li and He in TiO₂, SnO₂ and In₂O₃ by 0.42 eV on average (at worst 1.15 too low); and 10 loosely measured ones, most in nitrides, by 0.43 eV on average (at worst 1.15 too low). HSE06 did about as well. None was of a halogen or in HfO₂, ZrO₂ or Al₂O₃, and a measured barrier can include trapping or be along a harder direction. The search can miss a lower form or path. A second one, with other random starts and twice the effort, moved 3 of 97 barriers by over 0.1 eV. VASP, on the same structures, came within 0.02 eV of 18 r²SCAN barriers of closed-shell defects in hosts with a gap, on average, and 0.11 at worst.", "doubts": ["Some of these results are doubtful; see the notes after them."], "migration_barrier_eV": {"r2SCAN": 1.9, "HSE06": 1.79}, "r2SCAN_barrier_is_for_travel": "within the (0 0 1) plane", "directions": {"about": "These are r²SCAN's as relaxed, and those by extent count from form A. Directions and planes are in the conventional cell, and stand for their equivalents, which together may span more dimensions than one path does. All but the lowest had a lighter search, and so are upper bounds.", "r2SCAN_barriers_by_extent_of_travel_eV": {"within the (0 0 1) plane": 1.88}}, "path": {"about": "Structures and energies here are r²SCAN's as relaxed, before the final single points, and energies count from form A. A letter stands for all of a form's copies by symmetry, and a hop may be taken either way. Up to five of the lowest forms are listed, with those on the path. Other atoms than those named may lie well off their sites.", "forms": {"A": {"r2SCAN_energy_eV": 0.0, "is": "Al between the sites, with a displaced Sn atom 2.6 Å from it. Nearest to the guest are 4 O at 1.87 to 1.88 Å."}, "B": {"r2SCAN_energy_eV": 0.42, "is": "Al between the sites, with a displaced Sn atom 2.7 Å from it. Nearest to the guest are 4 O at 1.81 to 1.87 Å."}, "C": {"r2SCAN_energy_eV": 0.56, "is": "Al 0.8 Å from a site of Sn, with a displaced O atom 1.7 Å from it, and a host atom on another element's site. Nearest to the guest are 4 O at 1.74 to 1.91 Å and 1 O at 2.13 Å."}, "D": {"r2SCAN_energy_eV": 0.64, "is": "Al 0.8 Å from a site of Sn, with a displaced O atom 1.7 Å from it, and a host atom on another element's site. Nearest to the guest are 4 O at 1.73 to 1.80 Å."}, "E": {"r2SCAN_energy_eV": 0.65, "is": "Al 0.9 Å from a site of Sn, with a displaced O atom 1.8 Å from it, and a host atom on another element's site. Nearest to the guest are 5 O at 1.75 to 1.96 Å."}, "F": {"r2SCAN_energy_eV": 0.67, "is": "Al 0.9 Å from a site of Sn, with a displaced O atom 1.7 Å from it, and a host atom on another element's site. Nearest to the guest are 4 O at 1.74 to 1.81 Å."}, "G": {"r2SCAN_energy_eV": 0.68, "is": "Al 0.8 Å from a site of Sn, with a displaced O atom 1.7 Å from it, and a host atom on another element's site. Nearest to the guest are 4 O at 1.73 to 1.81 Å."}, "H": {"r2SCAN_energy_eV": 0.96, "is": "Al 1.0 Å from a site of Sn, with a displaced Sn atom 2.8 Å from it, and a host atom on another element's site. Nearest to the guest are 5 O at 1.77 to 1.92 Å."}, "I": {"r2SCAN_energy_eV": 1.0, "is": "Al between the sites, with a displaced O atom 1.8 Å from it. Nearest to the guest are 4 O at 1.75 to 1.79 Å."}, "J": {"r2SCAN_energy_eV": 1.31, "is": "Al between the sites, with a displaced O atom 1.8 Å from it. Nearest to the guest are 4 O at 1.74 to 1.78 Å."}}, "hops": [{"hop": 1, "between": ["B", "A"], "largest_moves": "Sn by 1.5 Å", "r2SCAN_energies_along_it_eV": [0.42, 0.46, 0.54, 0.26, 0.04, 0.0]}, {"hop": 2, "between": ["B", "D"], "largest_moves": "O by 3.2 Å, Sn by 1.3 Å and Al by 0.7 Å", "r2SCAN_energies_along_it_eV": [0.42, 0.77, 1.24, 1.67, 1.47, 1.31, 0.91, 0.64]}, {"hop": 3, "between": ["G", "D"], "largest_moves": "O by 2.2 Å", "r2SCAN_energies_along_it_eV": [0.68, 0.75, 0.94, 1.11, 1.04, 0.89, 0.67, 0.64]}, {"hop": 4, "between": ["E", "G"], "largest_moves": "O by 0.8 Å", "r2SCAN_energies_along_it_eV": [0.65, 0.69, 0.72, 0.73, 0.69]}, {"hop": 5, "between": ["H", "E"], "largest_moves": "Sn by 1.8 Å", "r2SCAN_energies_along_it_eV": [0.96, 1.02, 1.14, 0.89, 0.71, 0.65]}, {"hop": 6, "between": ["I", "H"], "largest_moves": "O by 1.0 Å, O by 1.0 Å and Al by 0.8 Å", "r2SCAN_energies_along_it_eV": [1.0, 1.21, 1.18, 1.07, 0.97, 0.95]}, {"hop": 7, "between": ["J", "I"], "largest_moves": "Sn by 1.2 Å and Al by 1.0 Å", "r2SCAN_energies_along_it_eV": [1.31, 1.45, 1.62, 1.88, 1.76, 1.31, 1.09, 1.0], "is_the_highest": true}, {"hop": 8, "between": ["J", "F"], "largest_moves": "O by 2.4 Å, O by 2.0 Å and Al by 1.1 Å", "r2SCAN_energies_along_it_eV": [1.31, 1.38, 1.49, 1.38, 1.34, 1.02, 0.77, 0.66]}, {"hop": 9, "between": ["F", "F"], "largest_moves": "Sn by 1.0 Å", "r2SCAN_energies_along_it_eV": [0.67, 0.68, 0.7, 0.68, 0.66]}], "a_sequence_of_hops_that_repeats": [1, 2, 3, 4, 5, 6, 7, 8, 9, 8, 7, 6, 5, 4, 3, 2, 1], "at_the_highest_saddle": "Nearest to the guest are 4 O at 1.75 to 1.88 Å."}, "other_spins_with_energies_over_this_lowest_form": [{"unpaired_electrons": 2, "lowest_form_eV": {"r2SCAN_in_the_smaller_cell": 0.48}, "top_of_its_path_eV": {"r2SCAN_in_the_smaller_cell": 1.96}}], "r2SCAN_as_relaxed_by_sites_in_the_supercell_eV": {"64": 1.49, "216": 1.88, "64, for the larger cell's form and saddle": 1.5}, "structures": {"about": "The cells are the host's r²SCAN ones. The atoms are those within 4.5 Å of the guest, in Å from it, as r²SCAN relaxed them. The saddle needn't lie beside the lowest form.", "space_group": "P4/nmm (129)", "conventional_cell_ang": [[3.808, 0.0, 0.0], [0.0, 3.808, 0.0], [0.0, 0.0, 4.94]], "supercell_ang": [[-11.423, 11.423, 0.0], [-11.423, -11.423, 0.0], [11.423, 0.0, 14.819]], "lowest_form": ["Al 0.00 0.00 0.00", "O 0.00 1.82 0.43", "O 1.82 -0.01 0.42", "O -1.83 -0.01 0.41", "O 0.00 -1.83 0.40", "Sn 0.00 0.00 -2.62", "Sn 1.98 1.96 1.45", "Sn -1.99 1.96 1.44", "Sn 1.97 -1.99 1.43", "Sn -1.98 -1.99 1.43", "Sn 0.00 3.68 -0.95", "Sn 3.70 -0.01 -0.95", "Sn -3.70 -0.01 -0.96", "Sn 0.00 -3.72 -0.96", "Sn -0.01 -0.01 3.88", "O 1.89 3.77 0.16", "O -1.90 3.76 0.16", "O 3.78 1.88 0.17", "O 3.77 -1.91 0.15", "O -3.79 1.88 0.16", "O -3.78 -1.91 0.15", "O 1.88 -3.80 0.16", "O -1.89 -3.80 0.15"], "highest_saddle": ["Al 0.00 0.00 0.00", "O 0.35 0.51 1.63", "O 1.47 -0.77 -0.55", "O -1.44 0.79 -0.69", "O -0.75 -1.73 0.02", "O 0.77 2.21 -0.59", "Sn -1.85 -0.94 -1.96", "Sn 1.64 2.04 1.27", "Sn 1.36 -2.49 0.75", "Sn -2.87 1.28 0.86", "Sn -0.86 3.02 -1.53", "O 3.27 1.38 -0.12", "Sn -0.73 -0.64 3.43", "Sn 3.28 -0.58 -1.46", "Sn -2.70 -2.36 0.75", "O -2.63 3.12 -0.18", "O 3.29 -2.59 -0.43", "O 1.06 -4.26 -0.43", "Sn 1.06 1.14 -4.16"]}, "notes_on_the_results": {"doubts": ["r²SCAN's barrier changed by +0.39 eV from the smaller supercell to the larger, so it may not be converged in the cell's size."]}, "warnings_in_any_run_including_those_set_aside": {"cutoff_below_recommended": "The cutoff of 420 eV is below the recommended 500 eV.", "neb_end_point": "The first end point is at least 0.034 eV higher than another geometry on the same side of the energy maximum, so the barrier from this end point is underestimated.", "barrier_in_doubt": "The path is highest at an end point, so it has no barrier, to the accuracy of force_tolerance.", "lost_moment": "An atom or the cell lost its initial magnetic moment.", "changed_spin": "The magnetic moment of an atom or the cell changed by 0.1 Bohr magnetons between two SCF runs.", "neb_electronic_states": "The barrier may be based on energies from two different electronic states.", "gap_may_close": "At image 4: The band gap may be spurious or overestimated because this calculation uses exact exchange with too few k-points."}, "run_times": ["a first look at one charge, with several r²SCAN relaxations side by side, in our DFT code (65 atoms): 164 s on 16 vCPUs (AMD EPYC).", "a stretch of the search, which is many r²SCAN relaxations and elastic bands, in our DFT code, 20 runs (65 to 217 atoms): 3,951 to 7,708 s each on 16 vCPUs (AMD EPYC, Intel Xeon).", "r²SCAN single point, in our DFT code, 6 runs (65 atoms): 11 to 22 s each on 16 vCPUs (AMD EPYC, Intel Xeon).", "r²SCAN single point, at the higher cutoff and on the finer mesh, in our DFT code, 5 runs (217 atoms): 371 to 425 s each on 16 vCPUs (AMD EPYC).", "relaxations in r²SCAN and then in HSE06, in our DFT code (65 atoms): 90 s on 16 vCPUs (Intel Xeon).", "elastic bands in r²SCAN and then in HSE06, with their ends' relaxations, in our DFT code, 4 runs (65 atoms): 427 to 1,124 s each on 16 vCPUs (AMD EPYC).", "HSE06 single point, in our DFT code (65 atoms): 53 s on 16 vCPUs (AMD EPYC).", "r²SCAN single points that test a closed shell against spin-polarised states, in our DFT code (217 atoms): 844 s on 16 vCPUs (AMD EPYC).", "r²SCAN and HSE06 single points that test a closed shell against spin-polarised states, in our DFT code, 2 runs (65 atoms): 381 to 461 s each on 16 vCPUs (AMD EPYC)."]}